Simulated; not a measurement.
{"formula": "Zr3CrAl3Ge2", "space_group": "P-62m", "property": "electric field gradients and quadrupole couplings", "method": {"name": "r²SCAN", "program": "dft", "known_error": "In our tests on 74 crystals, none a known magnet or with a U, 83 quadrupole couplings lay typically 10% from the measured ones, but small ones can be far off, and in four salts with nearly degenerate d orbitals Fe's Mössbauer splittings were mostly 1.6 to 3 times too large."}, "notes": ["The gradients are for atoms at rest. Vzz is the tensor's principal value of largest size. A coupling is the size of eQVzz/h, for the isotope's tabulated quadrupole moment Q (Stone, IAEA, INDC(NDS)-0833, 2021).", "The gradients are those of the magnetic state, whose order, uneven filling of the orbitals or slight distortion can give a site a gradient or an asymmetry that the structure's symmetry forbids. Where it makes a site's atoms differ, the largest is given. An NQR line leaves out the hyperfine field of that order, which would split it.", "The remaining notes are on the crystal's structure and ground state.", "r²SCAN puts the magnetic metals Cr, Fe and Co too low in energy beside many of their compounds, so one that has been made can seem unstable, most of all where that element is among its competing phases.", "r²SCAN can give a metal moments that are too large, or that the real one lacks, and can choose the wrong order."], "caution": "Some of these results are doubtful; see the notes after them.", "values": {"sites": {"Zr": {"Vzz_1e21_V_per_m2": 3.93, "asymmetry": 0.1, "isotope": "91Zr", "quadrupole_coupling_size_MHz": 16.7, "highest_NQR_line_MHz": 5.01}, "Cr": {"Vzz_1e21_V_per_m2": 0.96, "asymmetry": 0.0, "isotope": "53Cr", "quadrupole_coupling_size_MHz": 3.5, "highest_NQR_line_MHz": 1.75}, "Al": {"Vzz_1e21_V_per_m2": -2.38, "asymmetry": 0.37, "Vzz_axis": "along c", "isotope": "27Al", "quadrupole_coupling_size_MHz": 8.44, "highest_NQR_line_MHz": 2.47}, "Ge": {"Vzz_1e21_V_per_m2": -5.54, "asymmetry": 0.0, "isotope": "73Ge", "quadrupole_coupling_size_MHz": 26.2, "highest_NQR_line_MHz": 4.37}}}, "structure": {"cell": {"a": 6.684, "c": 4.059}, "sites": [["Zr", "3f", 0.4198, 0, 0], ["Cr", "1a", 0, 0, 0], ["Al", "3g", 0.764, 0, 0.5], ["Ge", "2d", "1/3", "2/3", 0.5]], "relaxed_in": "r²SCAN", "starting_structure": "a calculated one from the Alexandria database"}, "ground_state": {"method": "r²SCAN", "program": "dft", "energy_above_hull_meV_per_atom": 102, "magnetic_order": "antiferromagnetic"}, "notes_on_the_results": {"notes": ["By Löwdin's projections, Al's p orbital along the axis of Vzz holds 0.94 electrons, and the two across it 0.70 each on average. These counts move charge from anions to cations, so they compare only between sites with like neighbours, and to about 0.03 electron. In our tests such counts followed large changes of a gradient, but not always those of about 10%.", "At Zr, Cr and Ge, a coarser mesh of k-points may change the gradient by up to a quarter, or by 0.04 × 10²¹ V/m² where it is small."]}, "run_times": {"this_property": ["r²SCAN single point with electric field gradients, 2 runs (18 atoms, spin-polarised): 41 s (384 k-points) and 57 s (800 k-points) on 16 vCPUs (Intel Xeon).", "r²SCAN single point (18 atoms, 384 k-points, spin-polarised): 52 s on 16 vCPUs (Intel Xeon).", "Together these used 40 vCPU-minutes."]}}